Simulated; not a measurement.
{"formula": "C4H4N4Cl2", "space_group": "P2_1/c", "property": "band gap", "method": {"name": "HSE06, without phonons or spin–orbit coupling, but for the values that name the coupling", "program": "dft", "known_error": ""}, "notes": ["Coordinates of k are in the reciprocal axes of the conventional cell."], "values": {"band_gap_eV": 2.91, "gap_type": "indirect", "valence_top_at": "zone-boundary point k = (0, 0.5, 0.5)", "conduction_bottom_at": "zone-boundary point k = (0.5, 0, −0.5)", "least_direct_gap_eV": 3.0, "least_direct_gap_at": "Γ", "band_gap_with_spin_orbit_eV": 2.91}, "structure": {"cell": {"a": 3.617, "b": 14.491, "c": 6.559, "beta": 112.58}, "sites": [["C", "4e", 0.0898, 0.0563, 0.1814], ["C", "4e", 0.1743, 0.5812, 0.5321], ["H", "4e", -0.0086, 0.1618, 0.358], ["H", "4e", 0.3485, 0.0831, 0.5091], ["N", "4e", 0.1922, 0.1131, 0.36], ["N", "4e", 0.2605, 0.5273, 0.705], ["Cl", "4e", 0.3973, 0.6894, 0.5739]], "relaxed_in": "r²SCAN+rVV10", "starting_structure": "a measured one from the Crystallography Open Database"}, "ground_state": {"method": "r²SCAN+rVV10", "program": "dft", "energy_above_hull_meV_per_atom": 189, "band_gap_eV": 2.11, "magnetic_order": "none"}, "notes_on_the_results": {"notes": ["Spin–orbit coupling doesn't change the gap in r²SCAN on this structure, and so is taken not to change HSE06's.", "The remaining notes are on the crystal's structure and ground state.", "Its volume ends 5% smaller than in the measured structure from which it began. The calculation leaves out thermal and zero-point expansion."]}, "run_times": {"this_property": ["HSE06 single point with band energies (28 atoms, 30 k-points, bands at 6 k-points): 19 s on 16 vCPUs (AMD EPYC).", "r²SCAN single point (28 atoms, 30 k-points): 9 s on 4 vCPUs (Intel Xeon).", "r²SCAN single point (28 atoms, 120 k-points): 6 s on 16 vCPUs (AMD EPYC).", "r²SCAN single point with band energies, 2 runs (28 atoms, 30 k-points): 9 s (bands at 35 k-points) and 11 s (bands at 94 k-points) on 16 vCPUs (AMD EPYC).", "r²SCAN single point with band energies (28 atoms, 30 k-points, bands at 10 k-points): 12 s on 4 vCPUs (Intel Xeon).", "r²SCAN+SOC single point with band energies (28 atoms, 30 k-points, with a search for the band edges over many further k-points): 17 s on 16 vCPUs (AMD EPYC).", "Together these used 18 vCPU-minutes.", "Of these, the runs added for a study of the band edges with spin–orbit coupling (methods run: r²SCAN, r²SCAN+SOC) used 13 vCPU-minutes.", "A calculation may also rest on runs that weren't added for it."]}}